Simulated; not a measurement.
{"conductor": "CoSi2 (fluorite)", "boundary": "Σ9 (221)[1-10] symmetric tilt boundary", "disorientation_deg": 38.9, "guest": "B as an interstitial", "series": ["The resistance that guests add to the Σ9 (221)[1-10] symmetric tilt boundary of CoSi2 (fluorite)", "The resistance that B adds to conductors' grain boundaries"], "method": "Landauer transmission at zero bias between two semi-infinite perfect crystals, from plane-wave PAW DFT in our DFT code, in r²SCAN, PBEsol and LAK (the meta-GGA of Lebeda, Aschebrock and Kümmel), all on one structure. The junction's potential comes from a slab of 499 atoms, with about 15 Å or more of each crystal, k-points that span 38 Å or more, a Gaussian smearing of 0.1 eV and no search for lower electronic states. Each crystal's potential comes from a bulk run of its own. The plane waves fade out smoothly around 510 eV in r²SCAN, 390 eV in PBEsol and 570 eV in LAK. The conductance per area, G, is averaged over the electrons' energies at 300 K, with the atoms at rest, and is summed over 176 inequivalent k-points in r²SCAN, which the program refined. With G₁ and G₂ the perfect crystals' ballistic conductances, the specific resistance is 1/G − (1/G₁ + 1/G₂)/2, a formula that takes the arriving electrons' directions to be randomised. 1 fΩ m² is 10⁻¹⁵ Ω m². Those sizes and methods are of the cell with 0.79 guests per nm². The clean boundary has the same cutoffs, in its own repeat.", "structure_found_by": "The clean boundary is flat, ordered and at 0 K. 718 trials on interatomic potentials, ranked by the learned potential PET-MAD, proposed its forms, at the crystal's own composition. r²SCAN relaxed the best in a periodic bicrystal, whose boundaries are about 12 Å apart, and this is the lowest that ended soundly, or the simplest that ties with it. It was then set between two perfect crystals at r²SCAN's lattice, which were held at the offset of that bicrystal's grains, and r²SCAN relaxed the 19 Å between them again, in a slab with about 7 Å or more of each. At 0.79 guests per nm², a learned potential proposed the guest's sites, r²SCAN relaxed 7 of them, and the lowest sound one was taken. Every cell was relaxed as a bicrystal with guests at one of its two boundaries, whose grains could part and slide, and then between perfect crystals as the clean one was. The guests are an ordered array, and not a random one. The dilute guest had no moment over 0.1 μB, so no cell has spin.", "tests": "On 15 ordered grain boundaries in 11 conductors, 25 Å of each crystal in the slab changed the resistance by at most 0.5%. Relaxing a region about 10 Å thicker around each of those boundaries changed its resistance by at most 2%. As a second code, SIESTA with TBtrans repeated 200 of our smaller ordered boundaries in PBEsol, on the same structures and by the same formula. Of those, 95 had a guest, and 183 were drawn at random. It gave no result on 2 more. Our DFT code's whole resistance differed from SIESTA's by a median 1.3%, and by at most 20%. In seven null tests, in which the guest was the host's own atom in a shaken supercell, the resistance came within 1.5% of the clean boundary's, and our margin for a real change is twice that. Without the refined run, what the guests add in the main method moved by a median 0.2% of the clean boundary's resistance, and by at most 3%, in 51 cells of 19 cases. A null test at copper's coherent twin was then 3.6% off, so without that run the margin is 7% at a boundary that reflects under a tenth.", "lab_check": "We found no usable measurement of what a known amount of an impurity adds to a boundary's resistance. On elemental metals' clean boundaries this method missed its lab check, as in earlier studies, since real polycrystals resisted up to several times as much.", "the_dilute_site": {"about": "In r²SCAN, PBEsol and RPBE, on r²SCAN's structures, scaled to each method's lattice, at a fixed length and at 0 K. A negative energy favours the boundary over the guest's lowest such site in the bulk. In 20 tests, twice the area moved such an energy by about 0.04 eV on average (3 to 6% of the mean size), and by 0.2 eV at most. The lab check above isn't of these energies.", "sort": "an added atom", "distance_from_the_boundary's_plane_A": 1.61}, "by_coverage": [{"guests_per_nm2": 0.79, "guests'_spacing_along_their_rows_and_between_those_A": [11.3, 11.2], "doubts": ["Some of these results are doubtful; see the notes after them."], "results": {"r²SCAN": {"specific_resistance_fOhm_m2": 2.03, "conductance_per_fOhm_m2": 0.3066, "perfect_crystal's_ballistic_conductance_per_fOhm_m2": 0.812, "percent_of_channels_reflected": 62.3, "program's_estimate_of_the_k_sum's_error_in_the_conductance_percent": 0.6}, "PBEsol": {"specific_resistance_fOhm_m2": 1.95, "conductance_per_fOhm_m2": 0.3158, "perfect_crystal's_ballistic_conductance_per_fOhm_m2": 0.82, "percent_of_channels_reflected": 61.5, "program's_estimate_of_the_k_sum's_error_in_the_conductance_percent": 0.6}, "LAK": {"specific_resistance_fOhm_m2": 2.1, "conductance_per_fOhm_m2": 0.2995, "perfect_crystal's_ballistic_conductance_per_fOhm_m2": 0.806, "percent_of_channels_reflected": 62.8, "program's_estimate_of_the_k_sum's_error_in_the_conductance_percent": 0.5}}, "clean_boundary's_specific_resistance_fOhm_m2": {"r²SCAN": 1.98, "PBEsol": 1.9, "LAK": 2.05}, "added_resistance_fOhm_m2": {"r²SCAN": 0.05, "PBEsol": 0.05, "LAK": 0.04}, "added_as_percent_of_the_clean": {"r²SCAN": 2, "PBEsol": 3, "LAK": 2}, "agreement": "The change is within our margin of 3% in every method.", "in_r²SCAN": {"guest's_neighbours_within_1.25_times_its_shortest_bonds_A": {"Si": [2.14, 2.15, 2.17, 2.21, 2.22, 2.24, 2.24]}, "widening_over_the_clean_boundary_A": 0.03, "grains'_slide_from_the_start_A": 0.07, "largest_change_in_a_distance_under_3.5_A_from_the_start_A": 0.07, "guest's_Bader_charge_e": -1.96}, "notes_on_the_results": {"doubts": ["In r²SCAN and PBEsol and LAK this cell or the clean one lacks the second, refined self-consistent run, so their difference is less sure."]}}], "the_boundary": {"about": "In r²SCAN, for the clean boundary in the periodic bicrystal. A bond joins unlike atoms within 2.88 Å. An atom is disturbed if its neighbours lie, as a root mean square, over a tenth of the shortest bond from their places in either grain.", "lattice_constants_A": [5.316, 5.316, 5.316], "energy_J_m2": 0.974, "excess_volume_A3_per_A2": 0.09, "repeat's_area_A2": 42.4, "the_boundary's_plane_is": "a glide plane", "disturbed_atoms_per_nm2": 51.9, "net_bonds_missing_per_nm2": 9.4, "shortest_distances_A": {"bicrystal": {"Co–Co": 2.78, "Co–Si": 2.17, "Si–Si": 2.36}, "bulk": {"Co–Co": 3.76, "Co–Si": 2.3, "Si–Si": 2.66}}}, "structure_at_0.79_guests_per_nm2": {"guest's_place_among_the_atoms_between_counted_from_0": 82, "repeat_in_the_plane_A": [[11.276, 0.0, 0.0], [0.0, 11.276, 0.0]], "lower_crystal": {"fills_the_heights_below_A": 2.925, "vectors_A": [[-3.7587, 0.0, 0.0], [0.0, -11.276, 0.0], [1.8793, 3.1322, 0.8859]], "atoms_A": [["Co", 6.545, 6.264, 4.032], ["Si", 6.545, 5.637, 6.247], ["Si", 6.545, 4.384, 10.677]]}, "atoms_between_A": [["Co", 4.662, 3.136, 3.143], ["Co", 0.907, 3.134, 3.148], ["Co", 8.429, 3.136, 3.146], ["Si", 2.785, 1.882, 3.591], ["Si", 10.305, 1.881, 3.593], ["Si", 6.546, 1.89, 3.566], ["Si", 0.907, 7.518, 3.597], ["Si", 8.423, 7.52, 3.596], ["Si", 4.669, 7.52, 3.596], ["Co", 6.546, 6.261, 4.03], ["Co", 2.789, 6.265, 4.035], ["Co", 10.301, 6.264, 4.033], ["Si", 4.666, 5.01, 4.49], ["Si", 0.907, 5.014, 4.483], ["Si", 8.426, 5.01, 4.493], ["Si", 2.785, 10.661, 4.478], ["Si", 10.305, 10.664, 4.482], ["Si", 6.547, 10.66, 4.475], ["Co", 8.426, 9.412, 4.915], ["Co", 4.668, 9.412, 4.913], ["Co", 0.905, 9.41, 4.913], ["Si", 6.548, 8.143, 5.351], ["Si", 2.786, 8.15, 5.351], ["Si", 10.303, 8.146, 5.356], ["Si", 4.661, 2.522, 5.359], ["Si", 0.907, 2.523, 5.37], ["Si", 8.43, 2.521, 5.363], ["Co", 10.304, 1.268, 5.824], ["Co", 6.544, 1.282, 5.773], ["Co", 2.789, 1.266, 5.816], ["Si", 0.907, 0.012, 6.24], ["Si", 4.665, 0.011, 6.241], ["Si", 8.426, 0.01, 6.246], ["Si", 6.547, 5.624, 6.232], ["Si", 10.298, 5.642, 6.248], ["Si", 2.793, 5.644, 6.247], ["Co", 0.91, 4.398, 6.713], ["Co", 4.667, 4.377, 6.729], ["Co", 8.422, 4.379, 6.732], ["Si", 0.895, 8.764, 7.099], ["Si", 4.683, 8.773, 7.1], ["Si", 8.423, 8.783, 7.113], ["Si", 2.777, 3.13, 7.163], ["Si", 6.546, 3.13, 7.162], ["Si", 10.314, 3.135, 7.166], ["Co", 6.55, 7.489, 7.564], ["Co", 2.795, 7.538, 7.58], ["Co", 10.293, 7.53, 7.584], ["Si", 6.541, 0.677, 7.914], ["Si", 2.782, 0.656, 8.024], ["Si", 10.314, 0.648, 8.032], ["Si", 0.901, 6.279, 8.026], ["Si", 4.673, 6.261, 8.026], ["Si", 8.427, 6.26, 8.052], ["Co", 0.915, 10.638, 8.452], ["Co", 4.701, 10.66, 8.485], ["Co", 8.382, 10.674, 8.487], ["Si", 2.795, 9.431, 8.819], ["Si", 6.554, 9.334, 8.82], ["Si", 10.289, 9.414, 8.881], ["Si", 0.914, 3.807, 8.915], ["Si", 4.659, 3.773, 8.925], ["Si", 8.424, 3.769, 8.93], ["Co", 10.348, 2.543, 9.43], ["Co", 2.755, 2.512, 9.434], ["Co", 6.531, 2.451, 9.447], ["Si", 2.796, 6.917, 9.716], ["Si", 8.519, 1.325, 9.752], ["Si", 6.543, 6.929, 9.756], ["Si", 10.302, 6.931, 9.755], ["Si", 4.579, 1.306, 9.775], ["Si", 0.904, 1.253, 9.814], ["Co", 6.554, 0.007, 10.175], ["Co", 0.94, 5.723, 10.308], ["Co", 4.649, 5.697, 10.308], ["Co", 8.408, 5.664, 10.311], ["Si", 2.783, 4.408, 10.503], ["Si", 6.528, 4.402, 10.509], ["Si", 10.325, 4.454, 10.51], ["Si", 0.906, 10.011, 10.602], ["Si", 4.567, 9.96, 10.612], ["Si", 8.506, 9.963, 10.657], ["B", 2.777, 8.816, 10.899], ["Co", 6.496, 8.863, 11.121], ["Co", 10.379, 8.766, 11.176], ["Si", 4.602, 7.664, 11.427], ["Si", 8.411, 7.644, 11.435], ["Si", 1.04, 7.678, 11.443], ["Si", 10.335, 1.925, 11.711], ["Si", 2.788, 1.898, 11.724], ["Si", 6.511, 2.047, 11.772], ["Co", 8.355, 0.62, 11.849], ["Co", 4.7, 0.523, 11.872], ["Co", 0.925, 0.501, 11.947], ["Si", 2.804, 10.579, 12.239], ["Si", 10.227, 10.727, 12.299], ["Si", 6.58, 10.677, 12.471], ["Si", 2.818, 4.981, 12.756], ["Si", 6.547, 5.044, 12.772], ["Si", 10.338, 5.045, 12.776], ["Co", 0.971, 6.252, 13.083], ["Co", 4.655, 6.271, 13.086], ["Co", 8.434, 6.232, 13.101], ["Si", 6.565, 7.566, 13.317], ["Si", 10.323, 7.537, 13.322], ["Si", 2.807, 7.417, 13.56], ["Si", 8.441, 1.967, 13.576], ["Si", 4.686, 1.919, 13.589], ["Si", 0.926, 1.92, 13.618], ["Co", 10.326, 3.098, 13.872], ["Co", 2.812, 3.073, 13.88], ["Co", 6.553, 3.116, 13.907], ["Si", 0.932, 4.34, 14.373], ["Si", 4.679, 4.354, 14.382], ["Si", 8.447, 4.349, 14.387], ["Si", 2.806, 9.946, 14.491], ["Si", 10.341, 9.949, 14.514], ["Co", 8.432, 11.19, 14.564], ["Si", 6.571, 9.913, 14.62], ["Co", 4.735, 11.195, 14.664], ["Co", 0.918, 11.211, 14.739], ["Si", 10.31, 1.217, 15.248], ["Si", 2.826, 1.185, 15.253], ["Si", 6.578, 1.231, 15.259], ["Si", 8.452, 6.809, 15.261], ["Si", 0.926, 6.808, 15.28], ["Si", 4.69, 6.804, 15.292], ["Co", 10.332, 8.063, 15.612], ["Co", 6.569, 8.033, 15.648], ["Co", 2.807, 8.074, 15.694], ["Si", 8.465, 9.318, 16.106], ["Si", 0.933, 9.33, 16.129], ["Si", 4.677, 9.322, 16.13], ["Si", 10.328, 3.692, 16.131], ["Si", 2.808, 3.683, 16.133], ["Si", 6.569, 3.702, 16.15], ["Co", 0.932, 4.925, 16.584], ["Co", 8.454, 4.929, 16.593], ["Co", 4.681, 4.922, 16.596], ["Si", 8.449, 0.532, 16.93], ["Si", 4.697, 0.538, 16.953], ["Si", 0.928, 0.544, 16.974], ["Si", 10.33, 6.195, 17.013], ["Si", 6.569, 6.179, 17.029], ["Si", 2.807, 6.186, 17.036], ["Co", 10.314, 1.787, 17.427], ["Co", 6.581, 1.783, 17.431], ["Co", 2.817, 1.781, 17.431], ["Si", 10.334, 8.681, 17.871], ["Si", 6.569, 8.675, 17.885], ["Si", 0.929, 3.036, 17.898], ["Si", 4.695, 3.035, 17.908], ["Si", 8.449, 3.047, 17.91], ["Si", 2.809, 8.691, 17.919], ["Co", 8.45, 9.949, 18.288], ["Co", 4.698, 9.954, 18.312], ["Co", 0.926, 9.953, 18.32], ["Si", 10.324, 11.2, 18.778], ["Si", 6.576, 11.197, 18.78], ["Si", 2.812, 11.193, 18.784], ["Si", 0.932, 5.557, 18.79], ["Si", 8.451, 5.562, 18.794], ["Si", 4.689, 5.559, 18.796], ["Co", 10.33, 6.825, 19.221], ["Co", 2.811, 6.82, 19.24], ["Co", 6.57, 6.82, 19.231], ["Si", 0.93, 8.073, 19.663], ["Si", 4.693, 8.075, 19.661], ["Si", 8.45, 8.078, 19.653], ["Si", 2.812, 2.418, 19.653], ["Si", 6.573, 2.417, 19.657], ["Si", 10.327, 2.416, 19.654], ["Co", 8.451, 3.679, 20.116], ["Co", 0.931, 3.672, 20.111], ["Co", 4.693, 3.673, 20.115], ["Si", 10.331, 4.934, 20.542], ["Si", 2.811, 4.925, 20.546], ["Si", 6.571, 4.93, 20.546], ["Si", 0.932, 10.567, 20.548], ["Si", 4.693, 10.566, 20.544], ["Si", 8.451, 10.563, 20.53], ["Co", 6.573, 0.539, 20.993], ["Co", 10.328, 0.539, 20.993], ["Co", 2.813, 0.542, 20.994], ["Si", 8.451, 1.793, 21.428], ["Si", 0.933, 1.791, 21.429], ["Si", 4.692, 1.79, 21.429], ["Si", 10.33, 7.435, 21.441], ["Si", 2.812, 7.436, 21.45], ["Si", 6.572, 7.437, 21.446], ["Co", 4.691, 8.687, 21.88], ["Co", 8.452, 8.688, 21.875], ["Co", 0.932, 8.687, 21.881]], "upper_crystal": {"fills_the_heights_above_A": 22.1, "vectors_A": [[3.7587, 0.0, 0.0], [0.0, 11.276, 0.0], [-1.8793, -3.1322, 0.8859]], "atoms_A": [["Co", 2.813, 9.31, 12.134], ["Si", 2.813, 9.937, 14.348], ["Si", 2.813, 11.19, 18.778]]}}, "notes_on_the_results": {"doubts": ["In r²SCAN the guest hardly binds to this boundary, if at all, so it wouldn't gather there. Its site lies 1.6 Å from the plane."]}, "run_times": ["r²SCAN relaxation between two leads, in our DFT code (112 atoms): 14 s on one H200.", "r²SCAN relaxation of a bicrystal and its third vector, in our DFT code, 2 runs (252 to 253 atoms): 100 to 619 s each on 32 vCPUs (AMD EPYC 9755, Intel Xeon).", "r²SCAN relaxation between two leads, in our DFT code (337 atoms): 36 s on one H100.", "r²SCAN transmission in our DFT code (499 atoms): 636 s on one H100.", "PBEsol transmission in our DFT code (499 atoms): 701 s on one H100.", "LAK transmission in our DFT code (499 atoms): 2,378 s on one H100.", "r²SCAN transmission in our DFT code (166 atoms): 601 s on 32 vCPUs (AMD EPYC).", "PBEsol transmission in our DFT code (166 atoms): 868 s on 32 vCPUs (AMD EPYC 9755).", "LAK transmission in our DFT code (166 atoms): 1,229 s on 32 vCPUs (AMD EPYC 9755)."]}